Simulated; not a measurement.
{"formula": "CsLaS2", "space_group": "R-3m", "property": "phonon spectrum", "method": {"name": "harmonic phonons by finite displacements in r²SCAN+rVV10", "program": "The DFT code for the forces and phonopy 4.13 for the interpolation, with our own scripts for the force constants and sums", "known_error": "In our tests of r²SCAN on insulators without moments, the highest optical frequency at Γ, without any longitudinal shift, was typically 1.3% from the measured one (91 crystals) and the entropy at 298 K 1.2% (62), with nine in ten within about 6 and 4%, but one soft polar mode was 30% too low."}, "notes": ["The force constants are from frozen waves at 8 distinct wavevectors, on a superlattice that is at least 17 Å across.", "The LO–TO splitting is from Born charges and ε∞ found by perturbation theory with r²SCAN.", "The optical frequencies at Γ are without the shift of the longitudinal modes.", "The sums over the modes are given whether or not the crystal survives to each temperature, and leave out anharmonicity and thermal expansion.", "An instability between the calculated wavevectors could be missed, as could a weak one to a uniform strain.", "The Debye temperature is that of a Debye spectrum with the same mean frequency, and can lie far from the usual one, which rests on the sound waves.", "The dispersion's lines are in the reciprocal axes of the conventional cell, and run from Γ up to the wave that doubles the primitive cell. A point with * is interpolated, which is least sure for the lowest branches, and can make a real mode imaginary. At ζ = 0 the longitudinal modes have their shift for that direction.", "Wavevectors q are in the reciprocal axes of the conventional cell.", "The remaining notes are on the crystal's structure and ground state.", "The gap in r²SCAN+rVV10 is typically 20 to 30% too narrow, by our tests."], "values": {"has_imaginary_modes": false, "highest_frequency_cm-1": 279, "optical_frequencies_at_gamma_cm-1": [58, 58, 102, 164, 164, 189, 189, 215, 247], "highest_longitudinal_frequency_at_gamma_cm-1": 279, "frequencies_at_zone_boundary_cm-1": {"q = (0, 0, 3/2)": [39, 39, 45, 45, 74, 84, 165, 165, 188, 188, 251, 271], "q = (0, 1/2, 1)": [47, 53, 67, 84, 85, 143, 174, 185, 192, 194, 203, 254], "q = (1/2, 0, 1/2)": [49, 66, 69, 81, 84, 142, 175, 184, 189, 200, 209, 251]}, "dispersion_cm-1": {"(ζ, 0, 0)": {"ζ = 0": [0, 0, 0, 58, 58, 102, 164, 189, 189, 215, 247, 279], "ζ = 3/8*": [48, 62, 65, 79, 85, 132, 173, 185, 187, 201, 212, 259], "ζ = 3/4": [38, 40, 64, 69, 88, 108, 170, 184, 186, 206, 229, 259], "ζ = 9/8*": [38, 43, 50, 59, 67, 93, 167, 187, 187, 194, 248, 264], "ζ = 3/2": [47, 53, 67, 84, 85, 143, 174, 185, 192, 194, 203, 254]}, "(ζ, ζ, 0)": {"ζ = 0": [0, 0, 0, 58, 58, 102, 164, 189, 189, 215, 247, 279], "ζ = 1/6*": [41, 55, 60, 78, 92, 109, 175, 184, 187, 206, 220, 264], "ζ = 1/4": [51, 61, 66, 81, 105, 134, 180, 182, 193, 202, 203, 251], "ζ = 1/3*": [58, 59, 68, 79, 129, 129, 181, 184, 187, 202, 205, 247], "ζ = 1/2": [47, 53, 67, 84, 85, 143, 174, 185, 192, 194, 203, 254]}, "(0, 0, ζ)": {"ζ = 0": [0, 0, 0, 58, 58, 117, 164, 164, 189, 189, 247, 274], "ζ = 3/8*": [12, 12, 22, 57, 57, 114, 164, 164, 189, 189, 248, 273], "ζ = 3/4*": [23, 23, 42, 54, 54, 106, 164, 164, 189, 189, 249, 272], "ζ = 9/8*": [33, 33, 49, 49, 61, 95, 165, 165, 189, 189, 251, 272], "ζ = 3/2": [39, 39, 45, 45, 74, 84, 165, 165, 188, 188, 251, 271]}}, "density_of_states": {"bin_width_cm-1": 20, "percent_of_modes": [0, 2, 15, 12, 11, 3, 4, 1, 7, 21, 11, 2, 7, 2]}, "mean_frequency_cm-1": 139, "mean_frequency_by_element_cm-1": {"Cs": 61, "La": 111, "S": 193}, "debye_temperature_of_the_mean_frequency_K": 268, "widest_gap_cm-1": 21, "branch_groups": [{"branches": 6, "range_cm-1": [0, 143], "kinetic_energy_percent": {"Cs": 50, "La": 41}}, {"branches": 6, "range_cm-1": [164, 279], "kinetic_energy_percent": {"S": 90}}], "zero_point_energy_meV_per_atom": 25.9, "vibrational_free_energy_meV_per_atom": {"50 K": 25, "100 K": 19, "200 K": -5, "298 K": -41, "600 K": -194, "1000 K": -456}, "vibrational_entropy_J_per_K_mol_atoms": {"50 K": 6.3, "100 K": 15.9, "200 K": 30.1, "298 K": 39.4, "600 K": 56.4, "1000 K": 69.0}, "isochoric_heat_capacity_J_per_K_mol_atoms": {"50 K": 9.9, "100 K": 17.6, "200 K": 22.6, "298 K": 23.8, "600 K": 24.7, "1000 K": 24.8}, "isochoric_specific_heat_at_298_K_J_per_g_K": 0.284, "mean_on_site_force_constant_N_per_m": {"Cs": 32, "La": 123, "S": 74}, "rms_displacement_along_one_axis_at_298_K_Å": {"Cs": 0.136, "La": 0.092, "S": 0.104}, "rms_displacement_along_one_axis_at_0_K_Å": {"Cs": 0.048, "La": 0.037, "S": 0.055}, "rms_displacement_by_axis_at_298_K_Å": {"Cs": {"c": 0.117, "perpendicular to c": 0.145}, "La": {"c": 0.104, "perpendicular to c": 0.086}, "S": {"c": 0.106, "perpendicular to c": 0.103}}}, "structure": {"cell": {"a": 4.31, "c": 24.087}, "sites": [["Cs", "3a", 0, 0, 0], ["La", "3b", 0, 0, 0.5], ["S", "6c", 0, 0, 0.2298]], "relaxed_in": "r²SCAN+rVV10", "starting_structure": "a calculated one from the Materials Project"}, "ground_state": {"method": "r²SCAN+rVV10", "program": "dft", "energy_above_hull_meV_per_atom": 0, "magnetic_order": "none"}, "notes_on_the_results": {"notes": ["The zone's boundary is listed only where a wave doubles the cell. The softest mode there has 76% of its kinetic energy on La and 24% on S, and moves the atoms mostly perpendicular to c. La moves furthest."]}, "run_times": {"this_property": ["r²SCAN+rVV10 single point, 7 runs (4 atoms, 256 k-points): 9 to 17 s each on 4 vCPUs (AMD EPYC), summing to 1.7 min.", "r²SCAN+rVV10 single point, 27 runs: from 7 s (8 atoms, 128 k-points) to 23 s (16 atoms, 64 k-points) on 16 vCPUs (AMD EPYC), summing to 6.6 min.", "r²SCAN DFPT permittivity and Born charges with their ground state (4 atoms, 196 k-points, further k-points of its own for the field's response): 15 s on 4 vCPUs (AMD EPYC).", "phonopy, phonon spectrum and thermal properties from given force constants (4 atoms): 2 s on 4 vCPUs (AMD EPYC).", "phonopy, phonon density of states from given force constants (4 atoms): 2 s on 4 vCPUs (AMD EPYC).", "phonopy, phonon dispersion from given force constants (4 atoms): 2 s on 4 vCPUs (AMD EPYC).", "Together these used 1.9 vCPU-hours."]}}